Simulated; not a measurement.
{"formula": "Mg6ZnCrO8", "space_group": "P4/mmm", "property": "magnetocrystalline anisotropy and orbital moments", "method": {"name": "r²SCAN with spin–orbit coupling, by second variation with a local stand-in for r²SCAN's exchange–correlation kernel in the spins' response", "program": "dft", "known_error": "On 20 ferromagnetic metals in our tests, given their measured structures and orders, it had the measured easy direction for 15 and the anisotropy constant within a factor of two for 10, but another order can reverse its sign."}, "notes": ["These values belong to the calculated collinear order, which may well not be the real one, and another order would have others.", "The finest k-mesh has 1,152 points, with 169 empty bands and a smearing of 0.1 eV.", "An element's sites are numbered as they come in the structure.", "The remaining notes are on the crystal's structure and ground state.", "r²SCAN+U can choose the wrong magnetic order, or give one to a crystal that really has none."], "caution": "The crystal's structure or ground state is in some doubt; see the notes after the results.", "values": {"anisotropy_constant_MJ_per_m3": null}, "structure": {"cell": {"a": 4.256, "c": 8.423}, "sites": [["Mg", "1a", 0, 0, 0], ["Mg", "1b", 0, 0, 0.5], ["Mg", "4i", 0, 0.5, 0.2493], ["Zn", "1c", 0.5, 0.5, 0], ["Cr", "1d", 0.5, 0.5, 0.5], ["O", "2e", 0, 0.5, 0.5], ["O", "2f", 0, 0.5, 0], ["O", "2g", 0, 0, 0.2499], ["O", "2h", 0.5, 0.5, 0.2503]], "relaxed_in": "r²SCAN+U (U = 1 eV on Cr)", "starting_structure": "a calculated one from the Materials Project"}, "ground_state": {"method": "r²SCAN+U", "program": "dft", "energy_above_hull_meV_per_atom": 108, "magnetic_order": "antiferromagnetic", "kind_of_order_is_decided_in_this_method": false}, "notes_on_the_results": {"notes": ["None of the figures below is given as a value, since it is an oxide or a halide that comes out as a metal, which is often false and then spoils the anisotropy.", "Spin–orbit coupling is added to the collinear state by second variation. In r²SCAN the spin moments within atomic spheres are Cr ±3.17, O1 ±0.03 μB. This calculation leaves out the U, so its moments and gap differ from the ground state's.", "The spins come out lying in the plane at right angles to c. Along c they cost 0.133 meV per magnetic atom more, so K = −0.139 MJ/m³, to within about 0.002 from the k-points and their smearing.", "Orbital moments within atomic spheres, in second variation, with the spins along c and then along a, and positive where parallel to the atom's spin: Cr −0.017 and −0.022 μB.", "In the calculated order, spins are parallel out to 6.02 Å, and opposed in all of the Cr–Cr pairs at 8.42 Å and in none at 8.51 Å. The real crystal's pattern can be another.", "The remaining notes are on the crystal's structure and ground state.", "The magnetic order is undecided, since the lowest states are too close to rank with confidence.", "The Cr ions lie on a symmetry axis and, by a rough count from the net moment, may have their d level partly filled, and no run started from a Jahn–Teller distortion that alternates from ion to ion. So r²SCAN+U could have missed a gap that needs such a distortion, or an order of the orbitals or charges.", "The ground state's Fermi level lies about 1.4 eV above a gap of about 0.6 eV, with 2 electrons between them for every 32 atoms.", "The crystal comes out as a metal with its U, which suits insulators: a U favours moments, and an order of charges or orbitals that would open a gap can be missed."]}, "run_times": {"this_property": ["r²SCAN single point with force-theorem magnetic anisotropy, 2 runs (32 atoms, 144 k-points, spin-polarised): 60 s and 4.3 min (1,152-point k-mesh for the non-self-consistent bands) on 16 vCPUs.", "pymatgen, Ewald sums of magnetic dipoles: 1 s on 4 vCPUs (AMD EPYC).", "Together these used 85 vCPU-minutes."]}}